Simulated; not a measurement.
{"formula": "Nb2CuGa", "space_group": "P4/mmm", "property": "orbital make-up of the electronic states", "method": {"name": "r²SCAN, with Löwdin's projections of the states", "program": "our DFT code", "known_error": "In our tests on 61 crystals, our DFT code and VASP agreed within 0.05 eV on a centre and 1 point on a share nine times in ten, but another choice of orbitals often changes a share by 10 to 60% of itself, and typically moves a centre by 0.1 eV, or by 0.3 for an early metal's d and 0.7 for a metal's p."}, "notes": ["Our DFT code projects the states on free atoms' orbitals, made orthogonal by Löwdin's method, and our own script averages over energy, so counts and shares are approximate.", "A shell's centre is the mean energy of the middle 80% of its filled states, over all its element's atoms, and its marks are the means around their 10% and 90% points. Its count includes its share of the bonds, so a formally empty shell has one too.", "Energies are from the Fermi level, and states are counted down to −12 eV, or −17 for Nb 4d, Ga 4s and Ga 4p. A shell may have gaps between its marks, so its centre is a mean and needn't be a level. Weight in a distant band can pull a mark far out, and the centre too.", "Densities of states are of both spins, and are converged to about 5%, except beside narrow peaks and in dips. Those at the Fermi level are averaged over about 0.1 eV, so beside a steep edge they take in its tail.", "The rest of the states lies in shells that aren't named, such as most elements' outer s, or in no orbital, as between the atoms. Most metals' empty p shells aren't projected on, so their neighbours' counts and shares take in part of that weight."], "values": {"filled_shells": {"Nb 4d": {"electrons_per_atom": 4.4, "centre_eV": -2.21, "lower_mark_eV": -5.1, "upper_mark_eV": -0.5}, "Cu 3d": {"electrons_per_atom": 9.6, "centre_eV": -3.32, "lower_mark_eV": -4.0, "upper_mark_eV": -2.0}, "Ga 4s": {"electrons_per_atom": 1.1, "centre_eV": -7.32, "lower_mark_eV": -8.6, "upper_mark_eV": -3.6}, "Ga 4p": {"electrons_per_atom": 2.4, "centre_eV": -3.11, "lower_mark_eV": -5.5, "upper_mark_eV": -0.9}}, "states_at_the_fermi_level_per_eV_per_atom": 0.46, "mean_states_per_eV_per_atom_in_ranges_from_the_fermi_level": {"−1.5 to 0 eV": 0.8, "−0.3 to 0 eV": 0.58, "0 to 0.3 eV": 0.44, "0 to 1.5 eV": 0.49}, "shares_at_the_fermi_level_percent": {"Nb 4d": 76, "Ga 4p": 9, "Cu 3d": 6, "the rest": 9}, "states_at_the_fermi_level_per_eV_per_atom_of_its_element": {"Nb 4d": 0.7, "Cu 3d": 0.11, "Ga 4s": 0.006, "Ga 4p": 0.16}}, "structure": {"cell": {"a": 3.987, "c": 3.916}, "sites": [["Nb", "2e", 0, 0.5, 0.5], ["Cu", "1a", 0, 0, 0], ["Ga", "1c", 0.5, 0.5, 0]], "relaxed_in": "r²SCAN", "starting_structure": "a calculated one from the Alexandria database"}, "ground_state": {"method": "r²SCAN", "program": "our DFT code", "energy_above_hull_meV_per_atom": 106, "magnetic_order": "none"}, "notes_on_the_results": {"notes": ["Within 1.5 eV of the Fermi level the density of states, per eV and atom and averaged over about 0.1 eV, is highest (0.96) at −1.40 eV. Within 1.5 eV of the Fermi level it is lowest (0.42) at +0.90 eV."]}, "run_times": {"this_property": ["Our DFT code, r²SCAN single point with density of states (4 atoms, 9×9×9 k-mesh, 17×17×17 k-mesh for the density of states): 22 s on 4 vCPUs (Intel Xeon)."]}}